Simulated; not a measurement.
{"formula": "C7H7NO2S", "space_group": "P2_1/c", "property": "relaxed structure and formation energy", "method": {"name": "r²SCAN+rVV10", "program": "dft", "known_error": "On molecular and organic crystals with hydrogen in our tests, none with a Hubbard U, it put 14 formation energies 0.1 eV per atom below their measured enthalpies, and made volumes 5% too small, on average. Its competing phases and elements may have used any of our builds. Put on one zero, their energies agreed within 0.13 meV per atom in nine of ten, but about one magnetic run in fifty ended in another state."}, "notes": ["The hull is built from a list of measured and predicted phases of these elements, in the same method. Most of those were relaxed by a learned potential and then loosely by DFT, which in a few left the potential's cell as it was.", "The formation energy leaves out zero-point energy, which matters with so much hydrogen.", "The cohesive energy is relative to free atoms, and not to free molecules.", "An organic compound can lie far above the hull and still keep, since its bonds change only over high barriers.", "The groups are judged by their atoms' distances, and leave out bonds to metals.", "A label such as C1 counts that element's sites, in the structure's order.", "The formation energy is relative to graphite, H₂ molecules, O₂ molecules, N₂ molecules and orthorhombic S₈.", "Our list of phases has no other structure of this formula, so none was compared.", "In a crystal of molecules, the gap in r²SCAN+rVV10 was typically 35 to 45% narrower than by G₀W₀ in our tests."], "values": {"formation_energy_eV_per_atom": -0.052, "energy_above_hull_meV_per_atom": 399, "cohesive_energy_eV_per_atom": 4.71, "band_gap_eV": 2.15, "gap_is_direct": false, "least_direct_gap_eV": 2.16, "density_g_per_cm3": 1.58, "volume_Å3_per_atom": 9.91, "magnetic_order": "none", "covalent_groups_of_non_metals_per_formula_unit": {"C7H7NO2S": 1}, "dimensions_of_bonding": 0, "is_polar": false, "nearest_neighbours_Å": {"C–H": 1.08, "O–N": 1.24, "C–C": 1.36, "C–S": 1.7}, "neighbours": {"C1": "3 H at 1.09 Å and 1 C at 1.48 Å", "C2": "1 H at 1.08 Å, 1 C at 1.38 Å and 1 S at 1.70 Å (C–C–S 112°)", "C3": "2 C at 1.36 and 1.48 Å and 1 N at 1.44 Å", "C4": "2 C at 1.39 and 1.42 Å (124° apart) and 1 S at 1.74 Å", "C5, C6 and C7": "1 H at 1.08 to 1.09 Å and 2 C at 1.36 to 1.42 Å (C–C–C 112 to 129°)", "H1, H2, H3, H4, H5, H6 and H7": "1 C at 1.08 to 1.09 Å", "O1 and O2": "1 N at 1.24 Å", "N": "2 O at 1.24 Å (122° apart) and 1 C at 1.44 Å", "S": "2 C at 1.70 and 1.74 Å (92° apart)"}, "lowest_mixture_of_other_formulas": [{"formula": "C", "share_of_atoms": 0.38}, {"formula": "H2O", "space_group": "R-3", "share_of_atoms": 0.222, "formation_energy_eV_per_atom": -1.067, "structure_is_from": "the Materials Project"}, {"formula": "(NH4)2CO3·H2O", "space_group": "Pnma", "share_of_atoms": 0.157, "formation_energy_eV_per_atom": -0.855, "structure_is_from": "OQMD"}, {"formula": "(NH4)2S5", "space_group": "P2_1/c", "share_of_atoms": 0.139, "formation_energy_eV_per_atom": -0.3, "structure_is_from": "the Materials Project"}, {"formula": "(NH4)2S", "space_group": "Fm-3m", "share_of_atoms": 0.102, "formation_energy_eV_per_atom": -0.377, "structure_is_from": "OQMD"}], "energy_above_that_mixture_meV_per_atom": 399}, "structure": {"cell": {"a": 6.62, "b": 16.354, "c": 7.78, "beta": 122.11}, "sites": [["C", "4e", 0.0942, 0.1116, 0.2504], ["C", "4e", 0.1651, 0.672, 0.9592], ["C", "4e", 0.2483, 0.0763, 0.184], ["C", "4e", 0.2876, 0.5697, 0.7963], ["C", "4e", 0.3315, -0.0014, 0.2083], ["C", "4e", 0.3246, 0.7036, 0.9147], ["C", "4e", 0.3924, 0.6461, 0.8209], ["H", "4e", 0.0958, 0.6023, 0.3613], ["H", "4e", 0.1357, 0.0827, 0.392], ["H", "4e", 0.0802, 0.7035, 0.0264], ["H", "4e", 0.1255, 0.1771, 0.2769], ["H", "4e", 0.3892, 0.7658, 0.9481], ["H", "4e", 0.4461, 0.5143, 0.6509], ["H", "4e", 0.4851, 0.1581, 0.7284], ["O", "4e", 0.2244, 0.1995, 0.0338], ["O", "4e", 0.461, 0.1084, 0.0325], ["N", "4e", 0.3165, 0.1309, 0.0782], ["S", "4e", 0.1003, 0.5721, 0.8898]], "relaxed_in": "r²SCAN+rVV10", "before_relaxation": {"source": "a measured one from the Crystallography Open Database", "space_group": "P2_1/c", "cell": {"a": 6.755, "b": 16.694, "c": 8.104, "beta": 120.62}, "sites": [["C", "4e", 0.0742, 0.1112, 0.2292], ["C", "4e", 0.1713, 0.6653, 0.9537], ["C", "4e", 0.2397, 0.0762, 0.1773], ["C", "4e", 0.2873, 0.5654, 0.7959], ["C", "4e", 0.3259, 0.0024, 0.2067], ["C", "4e", 0.3257, 0.6951, 0.9137], ["C", "4e", 0.4012, 0.6402, 0.8219], ["H", "4e", 0.08, 0.6059, 0.3775], ["H", "4e", 0.0875, 0.0832, 0.3379], ["H", "4e", 0.1079, 0.6947, 0.0131], ["H", "4e", 0.1089, 0.1668, 0.2602], ["H", "4e", 0.3797, 0.7475, 0.9432], ["H", "4e", 0.4271, 0.5067, 0.6627], ["H", "4e", 0.492, 0.1515, 0.715], ["O", "4e", 0.2307, 0.1989, 0.0422], ["O", "4e", 0.4558, 0.1099, 0.0368], ["N", "4e", 0.3146, 0.1319, 0.0797], ["S", "4e", 0.1033, 0.5689, 0.8855]]}}, "measured": ["Measured at 296 K: a = 6.755 Å, b = 16.694 Å, c = 8.104 Å and β = 120.62° (Li et al., Acta Crystallographica E, 2011; COD 2229727). The relaxed volume is 9.3% smaller. In the measured cell, the relaxed fractional coordinates put every atom but H within 0.16 Å of its measured place, and every H within 0.40 Å. A measured place of H is often rough, above all where it was found with X-rays, which hardly see H and put it too near the atom that it is bonded to."], "notes_on_the_results": {"notes": ["DFT reaches this structure both by itself and after a learned potential has taken the relaxation's first steps. No distortion of lower symmetry was looked for, except any that an order of spins or orbitals brings, so the crystal may be unstable against one.", "Its volume ends 9% smaller than in the measured structure from which it began. The calculation leaves out thermal and zero-point expansion.", "The strongest bonds, judged by their lengths, form separate C₇H₇O₂NS groups, and the shortest contact between those is H–O at 2.25 Å. Between atoms other than H it is C–O at 3.21 Å.", "No moments survive from a start with parallel spins.", "The band gap is indirect, from Γ to the zone-boundary point k = (0.5, 0.5, 0). The least direct gap lies at a point near k = (0, 0.17, 0). Here k is in the reciprocal axes of the conventional cell."]}, "run_times": {"relaxation_and_ground_state": ["The learned potential PET-MAD, first guess at the structure, which DFT may not use (72 atoms): 35 s on 4 vCPUs (AMD EPYC).", "r²SCAN+rVV10 single point, 2 runs (72 atoms, 12 k-points, spin-polarised): 11 to 12 s each on 16 vCPUs (AMD EPYC).", "r²SCAN+rVV10 relaxation, 4 runs (72 atoms): from 9 s (16 k-points, 2 steps) to 49 s (10 k-points, 11 steps) on 16 vCPUs, summing to 2.1 min.", "r²SCAN+rVV10 single point with band energies, 2 runs (72 atoms, 16 k-points): 14 s (bands at 20 k-points) and 23 s (bands at 52 k-points) on 16 vCPUs (AMD EPYC).", "Together these used 52 vCPU-minutes."]}}